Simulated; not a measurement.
{"formula": "Ga6Al", "space_group": "P4/nbm", "property": "optical response and colour of a metal", "method": {"name": "r²SCAN", "program": "dft", "known_error": "In our tests on 21 metals, its reflectance near 633 nm missed the measured one by 4 percentage points in the median, but by 19 to 28 in copper, TiN and AuAl₂, and in an earlier test by 38 in VN."}, "notes": ["The spectrum is that of independent particles, without local fields or spin–orbit coupling. The free electrons' damping isn't calculated, but taken as 0.1 eV. The transitions between bands are smeared by 0.1 eV, and their lifetimes, which would smooth peaks and dips, are left out.", "A reflectance is a flat surface's at normal incidence, and the colour is that of its mirror reflection in daylight. They and ε are means over polarisations. The film is free-standing and has that mean ε, and the sunlight is AM1.5G. The sphere is far smaller than the wavelength, and a value for a range is a mean over photon energy.", "The lowest plasmon is taken as the first energy at which ε₁ rises through zero with an ε₂ under 2, or under 5 if that zero is sharp. The strongest peak of energy loss can lie far higher. Over 8 eV ε₁ often grazes zero, so the plasmon can be many eV wide, and another zero could have counted. Its energy hasn't been tested against measurement."], "caution": "The crystal's structure or ground state is in some doubt; see the notes after the results.", "values": {"unscreened_plasma_energy_of_free_electrons_eV": 6.58, "least_unscreened_plasma_energy_over_polarisations_eV": 6.48, "polarisation_of_plasmon_and_onset": "none, as they are those of the mean ε", "lowest_plasmon_eV": 13.79, "interband_onset_eV": null, "reflectance_percent": {"450 nm": 85, "550 nm": 85, "633 nm": 85, "650 nm": 85}, "permittivity_at_633_nm": {"ε1": -48, "ε2": 36}, "interband_ε2": {"0.5 eV": 191, "0.75 eV": 110, "1 eV": 85, "1.25 eV": 80, "1.5 eV": 69, "2 eV": 33, "3 eV": 9.8, "5 eV": 2.3}, "plasmonic_quality_−ε1/ε2_at_633_nm": 1.3, "colour_CIELAB": {"L*": 94, "a*": 0, "b*": 0, "C*": 0}, "sunlight_absorbed_by_an_opaque_piece_percent": 16, "daylight_through_a_10_nm_film_percent": 8, "width_of_hyperbolic_range_eV": 0.0, "absorption_of_a_small_sphere_in_water_um2_per_um3": {"400 to 700 nm": 4.3, "700 to 1350 nm": 1.5}, "mean_interband_ε2_from_800_to_2500_nm": 98}, "structure": {"origin_choice": 2, "cell": {"a": 6.248, "c": 6.797}, "sites": [["Ga", "4g", 0.25, 0.25, 0.179], ["Ga", "8m", 0.0902, 0.9098, 0.3464], ["Al", "2c", 0.75, 0.25, 0]], "relaxed_in": "r²SCAN", "starting_structure": "a calculated one from the Alexandria database"}, "ground_state": {"method": "r²SCAN", "program": "dft", "energy_above_hull_meV_per_atom": 148, "magnetic_order": "none"}, "notes_on_the_results": {"notes": ["The free electrons' plasma energy is 6.58 eV (6.6 across c and 6.5 along c). With the transitions between bands, the lowest plasmon lies at 13.79 eV, where the mean ε₁ rises through zero and ε₂, with the free electrons' part, is 0.11.", "The mean ε₂ of the transitions between bands is already over 1 at 0.3 eV, the lowest energy that is looked at, so no onset is given. A clear window, in which it stays under 1 just above the plasmon, is looked for only where the plasmon lies under 5 eV.", "The absorption of a small sphere of it in water has no strong, clear peak between 0.5 and 5 eV, but rises to 50 μm² per μm³ by 5 eV. The sphere's plasmon needs ε₁ near −3.5 and a small ε₂.", "The remaining notes are on the crystal's structure and ground state.", "The crystal's relaxation moved far from the starting structure."]}, "run_times": {"this_property": ["r²SCAN single point with independent-particle optics (14 atoms, 250 k-points, 163 bands, k·p interpolation between the k-points): 2.8 min on 4 vCPUs (Intel Xeon)."]}}